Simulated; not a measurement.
{"formula": "CsP7", "space_group": "Pbcm", "property": "band gap", "method": {"name": "HSE06, without phonons or spin–orbit coupling, but for the values that name the coupling", "program": "dft", "known_error": "In our tests on 150 semiconductors to which it gave 1 to 4 eV, HSE06 missed the measured gap by 0.3 eV on average, and was up to about 1 eV too narrow in ionic ones."}, "notes": ["Coordinates of k are in the reciprocal axes of the conventional cell."], "values": {"band_gap_eV": 1.9, "gap_type": "direct", "valence_top_at": "Γ", "conduction_bottom_at": "Γ", "least_direct_gap_eV": 1.9, "band_gap_with_spin_orbit_eV": 1.9}, "structure": {"cell": {"a": 9.086, "b": 9.469, "c": 9.708}, "sites": [["Cs", "4c", 0.2132, 0.25, 0], ["P", "4d", 0.0836, 0.686, 0.25], ["P", "4d", 0.2516, 0.5283, 0.25], ["P", "4d", 0.4419, 0.6624, 0.25], ["P", "8e", 0.1646, 0.6242, 0.6348], ["P", "8e", 0.3964, 0.6772, 0.5898]], "relaxed_in": "r²SCAN+rVV10", "starting_structure": "a calculated one from the Materials Project"}, "ground_state": {"method": "r²SCAN+rVV10", "program": "dft", "energy_above_hull_meV_per_atom": 0, "band_gap_eV": 1.4, "magnetic_order": "none"}, "notes_on_the_results": {"notes": ["The conduction bands are as low at a point near k = (0, 0, 0.17), to within 0.01 eV.", "Spin–orbit coupling doesn't change the gap in r²SCAN on this structure, and so is taken not to change HSE06's."]}, "run_times": {"this_property": ["HSE06 single point with band energies (32 atoms, 8 k-points, bands at 5 k-points): 31 s on 32 vCPUs (AMD EPYC).", "r²SCAN single point (32 atoms, 3×3×3 k-mesh): 20 s on 4 vCPUs (AMD EPYC).", "r²SCAN single point (32 atoms, 54 k-points): 11 s on 16 vCPUs (AMD EPYC).", "r²SCAN single point with band energies, 2 runs (32 atoms, 3×3×3 k-mesh): 8 s (bands at 4 k-points) and 19 s (bands at 47 k-points) on 16 vCPUs (AMD EPYC).", "r²SCAN+SOC single point with band energies (32 atoms, 3×3×3 k-mesh, with a search for the band edges over many further k-points): 35 s on 16 vCPUs (AMD EPYC).", "Together these used 37 vCPU-minutes.", "Of these, the runs added for a study of the band edges with spin–orbit coupling (methods run: r²SCAN, r²SCAN+SOC) used 21 vCPU-minutes.", "A calculation may also rest on runs that weren't added for it."]}}